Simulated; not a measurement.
{"film": "CoSi", "face": "CoSi(100)", "precursor": "Co(tmeda)Cl2", "co_reactants": ["SiHCl3", "H2"], "abbreviations": {"tmeda": "tetramethylethylenediamine, C6H16N2"}, "about": "A calculated cycle of thermal atomic layer deposition (ALD), in growth on one face of the film itself, so it says nothing of nucleation on another material. Its values are calculated, and use a measurement only where they say so. The precursor and the process may never have been tried, and volatility wasn't calculated. * marks an adsorbed species, (g) a gas and (s) a solid. Formulas show which atoms are joined, and no multiple bonds.", "caveat": "In rev-vdW-DF2's tests of this slab with Cl, CO and an adatom, a finer k-mesh than the energies' moved an energy of adsorption by up to 0.008 eV (0.5%), a wider cell (where the site was the same) by 0.005 eV (0.3%), and more held layers by 0.01 eV (0.7%), where the percentages are of those energies' mean size. The clean slab has no moment in rev-vdW-DF2, but r²SCAN+rVV10 has a magnetic state that is 20 meV an atom lower, which isn't used.", "series": ["Thermal ALD on CoSi(100) with SiHCl3 and then H2, in which the metal's precursor changes", "Thermal ALD on CoSi(100) from Co(tmeda)Cl2, in which the co-reactant changes", "Thermal ALD from Co(tmeda)Cl2 and SiHCl3 and then H2, in which the film or its face changes"], "conditions": "Co(tmeda)Cl2 at 10 Pa for 2 s, then SiHCl3 at 100 Pa for 10 s, then H2 at 100 Pa for 10 s, each followed by 5 s in vacuum.", "method": {"slab": "The slab was cut from the crystal at rev-vdW-DF2's lattice (a = 4.419 Å), and is 7.5 Å thick, with its lowest 50% of atoms held and Co and Si outermost. In rev-vdW-DF2 it had the lowest surface energy, by only 1 to 3%, of 29 endings of 6 low-index faces that aren't polar, each in its smallest cell, at chemical potentials midway between those of the film's equilibria with its two neighbouring solids.", "dft": "Plane-wave PAW DFT in our DFT code. Each adsorbed fragment and each step was calculated alone on a slab about 11 to 14 Å wide. Learned potentials proposed poses and paths, and rev-vdW-DF2 gave the structures and the adsorbates' harmonic vibrations. r²SCAN+rVV10, optB88-vdW and RPBE are single points on those. optB88-vdW is close kin to rev-vdW-DF2, so their agreement shows little. RPBE has no dispersion, and can leave a molecule unbound on those structures, which acts as a false barrier to its landing, so its kinetics means little for bulky precursors. r²SCAN+rVV10 would make this slab a magnet, so for states with a moment it ran without spin, and rev-vdW-DF2's change with spin was added. ", "network": "The steps were listed by rule: the loss of each ligand, the scissions of small fragments, chosen transfers of H and of ligands, and the ways to volatile products. A step outside that list may be faster. A metal complex or silane that any of our cycles doses is taken only in the pose in which it lands, even where a step makes it on the face. Some have a form that is lower by 0.2 to about 2 eV, so such a step can be far too slow. A larger ligand breaks down only by the one or two routes that a rough search with the learned potential PET-MAD found easiest, and takes H in one order. That choice matters: for one Ru precursor, adding other cycles' carbon fragments cut the growth 7 to 600 times, and the precursor's own deposition thousands of times.", "rates": "Harmonic transition-state theory, on the adsorbates' own modes less a saddle's lowest, with those under 50 cm⁻¹ raised to that, and ideal gases with their full entropy. There's no tunnelling, and equivalent paths count once. Diffusion and a molecule's landing in its adsorbed state are assumed to have no barrier. An atom joins or leaves a solid, with no barrier, as a bare adatom. On a flat face a lone one usually lies well above the solid, so the last ligand may leave more easily at a real step or island. A metal atom can also do so with one of the face's O, as at a kink, and in a further run with one halogen. Either can give etching, which may or may not be real. Where DFT's layers of a compound film's own elements, or of Al or Zn, gather into islands, atoms also pass straight between those and the solids, which can speed etching as well as growth, though a step's values are a lone adatom's. Other atoms first have to leave theirs.", "simulation": "Our own mean-field rate equations, with 15 sites a nm² and nothing fitted to measurements, ran from the clean face for up to 100 cycles. Residues can go on building up for thousands, so even a growth that isn't marked as still changing may later fall, or stop. By-products never return, one with a metal, Si or B but no C or H leaves no faster than its vapour pressure in that functional allows (where it isn't also a reactant, and the calculated solids and 100 Pa of O2 can make it up; RPBE's is often many powers of ten above the others', and can give false etching), and the face keeps its structure. In a cycle, residues stay on top and block the face, and a solid that their chemical potentials favour is only noted. The precursor was also run by itself, on the steps that all its cycles on this face share, and once more with its metal's carbides, nitrides, oxides and phosphides free to grow and one atomic layer of the film within reach. Any carbon of its own can also become graphite, with no barrier, in a third such run, and in no other. In those three its own O, and its N except on a nitride, are crowded as its other fragments are. No other solid has a surface of its own, so the model can miss the growth of an oxide that ends a real window. The cycles ended sooner only where they repeated exactly, or were very slow to integrate. Any others are marked as still changing if their deposit varied by over 5% plus 0.005 atoms a nm² in the last 30, unless they swing. A swing's mean can depend on the time steps. The metal and each calculated compound of the film's two elements can grow, with no barrier to nucleation or to mixing, though a bare metal atom reaches a compound only through its pure solid, and one atomic layer of the earlier film can react in each cycle, or in the whole of a reactant's run by itself. Many windows rest on that depth. Si or B that nothing takes up stays adsorbed, so its dose limits itself by assumption. Bare foreign adatoms that are under 1e-20 a site name no solid, unless the face also holds islands of them, or bare carbon chains.", "crowding": "A fragment's binding weakens as in DFT's layers of it, or of one with the same two or more atoms other than H, and steeply beyond the densest, which a small cell can make too sharp for a large ligand. Any other, and NH3, is raised by the layer's spreading pressure times its van der Waals footprint, and if it's volatile by at most its binding. Any attraction in DFT's layers is left out, unless single atoms gather into islands. A gas with a calculated vapour pressure counts as volatile above 1e-4 Pa, a sharp switch that can itself start or stop the growth. Only this cycle's own layers lend their curves, so another cycle on this face may crowd the same fragment differently. A molecule that may lie on top of the layer takes almost no room, so one that evaporates slowly can pile up past a layer. A metal complex's saddle is raised as its reactants are, and any other by the mean of its two sides. There are no hydrogen bonds between unlike species, so NH3 and H2O are hindered too much. In 5678 of our rev-vdW-DF2 calculations of a fragment or a saddle in a layer of another, made after this rule was chosen, the mean rise was 0.52 eV, and 0.80 eV by this rule, whose mean error was 0.50 eV (77% of the rises' mean size). 40% of those layers were of O, CO, Cl or F, and 75% on pure metals. A full layer can jam, since a step's products need their whole size in it, which can give a false lack of growth. Growth can be very sensitive to those sizes: making one residue 7% smaller cut one cycle's a hundredfold, and giving fragments that differ only in H their own sizes, in place of one, moved some onsets by over 200 K, in several functionals alike. The model also assumes that H crowds only H, that bare metal atoms crowd only each other, that a co-reactant's own O, N, halogen, Si, B, Al or Zn species crowd only each other (but for O beside a halide or oxide precursor), and that all the rest crowd each other. In DFT's layers those groups do crowd each other. The assumption stands in for a real layer's defects and for reactions on top of it, so the groups' amounts can add up to more than a real face holds. One further run has a single group. Where a layer was calculated in two cells, and its lone fragment binds more strongly in the wider one than in the narrower, that gain is left out, as is any smaller repulsion."}, "checks_against_measurements": ["This model missed our pass mark against published processes (70% of each outcome right, and temperatures within 50 K, better than guessing their median and 75% in order). So did an earlier version, whose cases guided its changes. It ran at its own doses, on flat faces, and is fitted to no case, but wasn't built blind to any. Growth counted, self-limited or not, at any temperature that the paper tried, unless one foreign solid stayed favoured. The figures are rev-vdW-DF2's. Its new cases are too few for a pass. Of 6 processes that grew the metal, it grew it in 3, but all of those are just old cases with one more dose. In 6 that grew an oxide or a nitride, it grew no metal, but nothing else either. For 7 precursors, its temperatures of decomposition were a mean 219 K from the published ones (42% of the absolute temperature; +162 K with its sign), or 120 K (23%; +40 K) if their carbon can become graphite, against 85 K for guessing their median. Many of the published ones are only upper bounds, and one is disputed. On the old cases, which are no test of the changes, it grew the metal in 19 of the 24 that did (RPBE in 4, and rev-vdW-DF2 in 2 if every adsorbate crowds every other), and wrongly in 3 of the 11 that didn't. It was off by 78 K (16%; +58 K) in 18 lowest reported temperatures of growth, against 47 K for guessing, and by 267 K (50%; +255 K) in 8 of decomposition, or 126 K (24%; +37 K) with graphite, against 86 K. Temperatures outside 50 to 650 °C count as those ends, and without graphite 9 of the 15 precursors didn't decompose below 650 °C. Most of the processes that grew the metal burn the ligands of Ru, Rh or Ir, and none confirms the model's growth from a chloride, or of a silicide or an aluminide.", "Against the tabulated enthalpies of 26 whole reactions of 12 precursors (halides, carbonyls and RuO₄), for each molecule of precursor, the mean absolute error was 1.57 eV (47% of the mean size) in rev-vdW-DF2, 1.59 (47%) in r²SCAN+rVV10, 1.94 (57%) in optB88-vdW and 1.76 (52%) in RPBE. Every one was too far uphill in every method, so the methods' spread doesn't show this error. VASP repeated three of them in all but RPBE, and was a further 0.05 to 0.36 eV uphill (2% to 13% of the error). In rev-vdW-DF2, 93 differences between them of over 0.3 eV (5.1 on average) were 15% off, and 95% had the right sign. So rev-vdW-DF2 missed our pass mark (0.5 eV and 15%). For 3 that burn two precursors' ligands, the mean absolute error was 5.53 eV (8.9% of the mean size) in rev-vdW-DF2, 4.46 (7.1%) in r²SCAN+rVV10, 5.67 (9.1%) in optB88-vdW and 4.88 (7.8%) in RPBE. So rev-vdW-DF2 missed our pass mark (the same).", "Against 15 barriers of small molecules on Ru, Rh, Ir and NiAl, derived from measurements (three are those of functionals that match molecular beams, one of them RPBE), the mean absolute error was 0.41 eV (46% of the mean size) in rev-vdW-DF2, 0.50 (55%) in r²SCAN+rVV10, 0.35 (39%) in optB88-vdW and 0.16 (18%) in RPBE. On average rev-vdW-DF2 put the 7 from the gas 0.56 eV (77%) too low, the 5 splittings on the surface 0.29 eV (31%) too low and the 3 recombinations 0.28 eV (22%) too high. In rev-vdW-DF2, 29 differences between them of over 0.2 eV (0.87 on average) were 58% off, and 86% had the right sign. So rev-vdW-DF2 missed our pass mark (0.2 eV and 25%, with differences under 50% off and 85% right in sign). RPBE met it. Trends between faces are barely tested. No measured case had a halogen, a precursor or a large ligand, or was on Mo or a silicide.", "Against 9 binding energies of H, O and small molecules on Ru, Rh and Ir, derived from measurements, the mean absolute error was 0.33 eV (29% of the mean size) in rev-vdW-DF2, 0.49 (43%) in r²SCAN+rVV10, 0.33 (29%) in optB88-vdW and 0.29 (25%) in RPBE. In rev-vdW-DF2, all of them were too strong. RPBE's error is mostly that of NH₃ and two alkanes, which it binds too weakly or not at all. In rev-vdW-DF2, 7 differences between them of over 0.2 eV (0.61 on average) were 25% off, and 100% had the right sign. So rev-vdW-DF2 missed our pass mark (0.2 eV and 25%, with differences under 50% off and 85% right in sign). Trends between faces are barely tested. No measured case had a halogen, a precursor or a large ligand, or was on Mo or a compound."], "this_network": {"fragments": 80, "steps": {"with a saddle": 115, "with no saddle on their lowest proposed path": 3, "with an estimated top": 2, "dropped, since a fragment of theirs falls apart by itself": 1}, "layers": 18}, "how_steps_are_given": "Each functional's list is the reaction energy and the barrier (electronic, in eV), and log10 of the rate constant per second at 200, 300 and 400 °C. All are for the bare face, and count from reactants that lie apart, so crowding changes them. A rate is the constant times each reactant's coverage, and a landing's is for one site at its dose's pressure. The bonds and the prefactor are rev-vdW-DF2's, and the prefactor goes with the electronic barrier at 300 °C. The lists of fastest steps rank only scissions, chosen transfers and desorption, and not additions or most other reverse steps, which may be faster.", "cycle": {"simulation": "rev-vdW-DF2's at 275 °C", "outcome": "self-limited growth; a dose converts or removes nearly all of the main solid within reach, so the amounts may depend on that assumed depth", "its last cycle's balance for each Co atom, to two figures, without traces but with side reactions, which an endless supply of gas can make huge": "Co(tmeda)Cl2(g) + 16 SiHCl3(g) → CoSi(s) + 0.91 tmeda(g) + 7.5 SiCl4(g) + 7.5 SiCl2(g) + 0.058 C2H4(g) + 0.12 C2H2(g) + 0.18 HCN(g) + 5.9 H2(g) + 5 HCl(g)", "route": "One closed route along that cycle's net flows, for one unit of CoSi. Others run beside it, so its net reaction needn't be the balance. On balance this route takes up no H2.", "net": {"reaction": "Co(tmeda)Cl2(g) + 6 SiHCl3(g) → CoSi(s) + tmeda(g) + 5 SiCl4(g) + 3 H2(g)", "electronic energy, and free energy at 200, 300 and 400 °C with each gas at 1 bar, in eV": {"rev-vdW-DF2": [-2.07, -2.85, -2.97, -3.09], "r²SCAN+rVV10": [-1.12, -1.9, -2.02, -2.14], "optB88-vdW": [-1.57, -2.36, -2.48, -2.6], "RPBE": [-1.52, -2.3, -2.42, -2.54]}, "agreement": "The functionals agree on the sign at 300 °C, where they differ by up to 0.95 eV, or 38% of its mean size.", "by_other_methods": {"about": "Enthalpy at 298 K, partly from measurement. The gases and the solid's free atoms are in each method, in Gaussians, with rev-vdW-DF2's vibrations. The atoms condense by their elements' measured enthalpies of sublimation (CRC Handbook, 2000), and a compound forms from its elements in rev-vdW-DF2. It has no spin–orbit coupling, whose lowering of a heavy atom would put deposition further downhill. No rate or simulation uses it. Against the tabulated enthalpies of 12 reductions of gaseous halides and oxides by H₂, the mean absolute error was 0.46 eV (20% of the mean size) in ωB97M-V, 0.55 (23%) in ωB97M(2) and 0.35 (15%) in CCSD(T). So ωB97M-V missed our pass mark (0.5 eV and 15%). On the 26 reactions by which the slabs' methods were checked, the mean absolute error was 0.72 eV (21% of the mean size) in ωB97M-V, 0.85 (25%) in ωB97M(2) and 0.32 (9.4%) in CCSD(T). On the 3 that burn ligands, the mean absolute error was 1.68 eV (2.7% of the mean size) in ωB97M-V, 1.68 (2.7%) in ωB97M(2) and 0.32 (2.1%) in CCSD(T) (on the 1 that gave a value). No scored case had Rh or Ir. The double hybrid ωB97M(2) can break down on Ni and Co complexes: it gives 4.0 eV for Ni(CO)4 → Ni + 4 CO, over twice CCSD(T)'s 1.9. No scored case had Co.", "enthalpy_at_25_°C_eV": {"ωB97M-V": -1.42, "ωB97M(2)": -1.19}}}, "doses": [{"dose": "Co(tmeda)Cl2", "sum": "4/3 CoSi(s) + Co(tmeda)Cl2(g) → 2/3 Co2Si(s) + Co(s) + tmeda(g) + 2/3 SiCl3*", "steps": [{"step": "Co(tmeda)Cl2(g) → Co(tmeda)Cl2*", "rev-vdW-DF2": [-3.72, 0.0, 3.7, 3.7, 3.6], "r²SCAN+rVV10": [-3.18, 0.0, 3.7, 3.7, 3.6], "optB88-vdW": [-3.66, 0.0, 3.7, 3.7, 3.6], "RPBE": [-1.14, 0.0, 3.7, 3.7, 3.6]}, {"step": "Co(tmeda)Cl2* → CoCl2* + tmeda*", "note": "Its lowest proposed path only rose, with no saddle, so the barrier is a lower bound for that path.", "rev-vdW-DF2": [-0.19, 0.11, 12.3, 12.5, 12.6], "r²SCAN+rVV10": [-0.17, 0.16, 11.8, 12.0, 12.2], "optB88-vdW": [-0.14, 0.1, 12.5, 12.6, 12.7], "RPBE": [-0.18, 0.0, 13.0, 13.1, 13.1], "log10_prefactor": 13.5}, {"step": "tmeda* → tmeda(g)", "rev-vdW-DF2": [2.02, 2.02, -0.6, 2.9, 5.3], "r²SCAN+rVV10": [2.29, 2.29, -3.5, 0.5, 3.3], "optB88-vdW": [2.11, 2.11, -1.5, 2.1, 4.7], "RPBE": [0.14, 0.14, 13.0, 13.1, 13.1], "log10_prefactor": 20.7}, {"step": "CoCl2* → CoCl* + Cl*", "rev-vdW-DF2": [0.47, 0.65, 6.1, 7.3, 8.1], "r²SCAN+rVV10": [0.59, 0.76, 4.9, 6.3, 7.3], "optB88-vdW": [0.45, 0.64, 6.2, 7.4, 8.2], "RPBE": [0.29, 0.5, 7.6, 8.5, 9.2], "bonds_at_the_saddle": "Co–Cl 3.15 Å", "log10_prefactor": 13.0}, {"step": "CoCl* → Co* + Cl*", "rev-vdW-DF2": [0.78, 0.8, 4.3, 5.8, 6.8], "r²SCAN+rVV10": [0.9, 0.92, 3.1, 4.7, 5.9], "optB88-vdW": [0.78, 0.79, 4.4, 5.8, 6.9], "RPBE": [0.73, 0.74, 4.9, 6.3, 7.2], "bonds_at_the_saddle": "Co–Cl 3.19 Å", "log10_prefactor": 12.8}, {"step": "Co* → Co(s)", "note": "r²SCAN+rVV10's energy is left out, since the adatom's borrowed change with spin wouldn't cancel against the solid's own. That functional's simulation still uses it.", "reaction_energy_eV": {"rev-vdW-DF2": -1.12, "optB88-vdW": -1.08, "RPBE": -0.96}}, {"step": "2 CoSi(s) → Co2Si(s) + Si*", "times": "2/3", "reaction_energy_eV": {"rev-vdW-DF2": 0.94, "r²SCAN+rVV10": 0.9, "optB88-vdW": 0.84, "RPBE": 0.96}}, {"step": "Cl* + Si* → SiCl*", "times": "2/3", "rev-vdW-DF2": [-0.03, 0.06, 11.9, 12.1, 12.1], "r²SCAN+rVV10": [0.03, 0.13, 11.2, 11.4, 11.6], "optB88-vdW": [-0.04, 0.05, 12.0, 12.1, 12.2], "RPBE": [0.03, 11.3, 11.5, 11.7], "bonds_at_the_saddle": "Si–Cl 3.07 Å", "log10_prefactor": 12.6}, {"step": "SiCl* + Cl* → SiCl2*", "times": "2/3", "rev-vdW-DF2": [0.06, 0.29, 9.2, 9.8, 10.2], "r²SCAN+rVV10": [-0.01, 0.22, 10.1, 10.5, 10.8], "optB88-vdW": [0.06, 0.28, 9.3, 9.9, 10.2], "RPBE": [0.01, 0.2, 10.2, 10.6, 10.9], "bonds_at_the_saddle": "Cl–Si 3.58 Å", "log10_prefactor": 12.4}, {"step": "SiCl2* + Cl* → SiCl3*", "times": "2/3", "rev-vdW-DF2": [-0.05, 0.07, 12.1, 12.2, 12.3], "r²SCAN+rVV10": [0.08, 0.17, 11.0, 11.3, 11.5], "optB88-vdW": [-0.19, 0.0, 13.0, 13.1, 13.1], "RPBE": [-0.22, 0.0, 13.0, 13.1, 13.1], "bonds_at_the_saddle": "Cl–Si 2.69 Å", "log10_prefactor": 12.8}]}, {"dose": "SiHCl3", "sum": "2/3 Co2Si(s) + Co(s) + 6 SiHCl3(g) + 2/3 SiCl3* → 7/3 CoSi(s) + 5 SiCl4(g) + 3 H2(g)", "steps": [{"step": "SiHCl3(g) → SiHCl3*", "times": "6", "rev-vdW-DF2": [0.0, 4.8, 4.8, 4.8], "r²SCAN+rVV10": [-1.27, 0.0, 4.8, 4.8, 4.8], "optB88-vdW": [-1.19, 0.0, 4.8, 4.8, 4.8], "RPBE": [0.01, 0.01, 0.4, 0.7, 0.9]}, {"step": "SiHCl3* → SiCl3* + H*", "times": "6", "note": "In DFT further bonds parted beyond its top.", "rev-vdW-DF2": [0.01, 13.0, 13.0, 13.0], "r²SCAN+rVV10": [-0.49, 0.0, 13.0, 13.1, 13.1], "optB88-vdW": [-0.45, 0.15, 11.6, 11.9, 12.0], "RPBE": [-0.65, 0.04, 12.9, 12.9, 12.9], "bonds_at_the_saddle": "Si–H 2.49 Å", "log10_prefactor": 13.2}, {"step": "SiCl3* → SiCl2* + Cl*", "times": "5/3", "rev-vdW-DF2": [0.05, 11.6, 11.9, 12.0], "r²SCAN+rVV10": [-0.08, 0.09, 11.9, 12.1, 12.2], "optB88-vdW": [0.19, 0.19, 11.1, 11.5, 11.9], "RPBE": [0.22, 0.22, 10.8, 11.3, 11.6], "bonds_at_the_saddle": "Cl–Si 2.69 Å", "log10_prefactor": 12.9}, {"step": "SiCl2* → SiCl* + Cl*", "times": "5/3", "rev-vdW-DF2": [-0.06, 0.23, 10.1, 10.5, 10.8], "r²SCAN+rVV10": [0.01, 0.23, 10.1, 10.5, 10.8], "optB88-vdW": [-0.06, 0.22, 10.2, 10.6, 10.9], "RPBE": [-0.01, 0.19, 10.5, 10.8, 11.1], "bonds_at_the_saddle": "Cl–Si 3.58 Å", "log10_prefactor": 12.5}, {"step": "SiCl* → Cl* + Si*", "times": "5/3", "rev-vdW-DF2": [0.03, 0.09, 11.6, 11.8, 11.9], "r²SCAN+rVV10": [-0.03, 0.1, 11.5, 11.7, 11.8], "optB88-vdW": [0.04, 0.09, 11.7, 11.8, 11.9], "RPBE": [-0.03, 0.09, 11.7, 11.8, 11.9], "bonds_at_the_saddle": "Si–Cl 3.07 Å", "log10_prefactor": 12.6}, {"step": "SiCl3* + Cl* → SiCl4*", "times": "5", "rev-vdW-DF2": [1.24, 1.76, -6.1, -2.8, -0.5], "r²SCAN+rVV10": [1.22, 1.86, -7.1, -3.7], "optB88-vdW": [1.18, 1.75, -5.9, -2.7, -0.4], "RPBE": [0.98, 1.8, -6.5, -3.2, -0.8], "bonds_at_the_saddle": "Si–Cl 2.10 Å", "log10_prefactor": 12.7}, {"step": "SiCl4* → SiCl4(g)", "times": "5", "rev-vdW-DF2": [0.63, 0.63, 9.9, 10.9, 11.5], "r²SCAN+rVV10": [0.74, 0.74, 8.7, 9.9, 10.7], "optB88-vdW": [0.71, 0.71, 9.0, 10.2, 10.9], "RPBE": [-0.26, 0.0, 13.0, 13.1, 13.1], "log10_prefactor": 16.4}, {"step": "2 Co(s) + Si* → Co2Si(s)", "times": "1/2", "reaction_energy_eV": {"rev-vdW-DF2": -1.24, "r²SCAN+rVV10": -0.97, "optB88-vdW": -1.15, "RPBE": -1.14}}, {"step": "Co2Si(s) + Si* → 2 CoSi(s)", "times": "7/6", "reaction_energy_eV": {"rev-vdW-DF2": -0.94, "r²SCAN+rVV10": -0.9, "optB88-vdW": -0.84, "RPBE": -0.96}}, {"step": "2 H* → H2*", "times": "3", "rev-vdW-DF2": [-0.21, 0.22, 11.6, 12.0, 12.3], "r²SCAN+rVV10": [-0.26, 0.16, 12.2, 12.5, 12.7], "optB88-vdW": [-0.2, 0.26, 11.1, 11.6, 11.9], "RPBE": [-0.21, 0.26, 11.1, 11.6, 11.9], "bonds_at_the_saddle": "H–H 1.97 Å", "log10_prefactor": 13.9}, {"step": "H2* → H2(g)", "times": "3", "rev-vdW-DF2": [0.66, 0.66, 8.5, 9.6, 10.3], "r²SCAN+rVV10": [0.83, 0.83, 6.6, 8.0, 9.0], "optB88-vdW": [0.59, 0.59, 9.2, 10.2, 10.8], "RPBE": [0.44, 0.44, 10.8, 11.5, 11.9], "log10_prefactor": 15.3}]}]}, "competing_reactions": {"fastest_steps_of_each_reactant_and_ligand": {"Co(tmeda)Cl2*": [{"step": "Co(tmeda)Cl2* → CoCl2* + tmeda*", "values": "as above"}, {"step": "Co(tmeda)Cl2* → Co(tmeda)Cl* + Cl*", "rev-vdW-DF2": [0.22, 0.22, 11.0, 11.5, 11.7], "r²SCAN+rVV10": [0.25, 0.25, 10.7, 11.2, 11.4], "optB88-vdW": [0.26, 0.26, 10.6, 11.2, 11.6], "RPBE": [0.07, 0.13, 11.3, 11.6, 11.7], "bonds_at_the_saddle": "Co–Cl 3.27 Å", "log10_prefactor": 13.4}, {"step": "Co(tmeda)Cl2* + Si* → Co(tmeda)Cl* + SiCl*", "rev-vdW-DF2": [0.19, 0.37, 8.8, 9.5, 10.0], "r²SCAN+rVV10": [0.28, 0.43, 8.2, 9.0, 9.6], "optB88-vdW": [0.22, 0.37, 8.8, 9.5, 10.0], "RPBE": [0.1, 0.3, 9.6, 10.2, 10.6], "bonds_at_the_saddle": "Co–Cl 3.67 Å, Cl–Si 2.16 Å", "log10_prefactor": 12.8}, {"step": "Co(tmeda)Cl2* → Co(tmeda)Cl2(g)", "rev-vdW-DF2": [3.72, 3.72, -17.7, -11.0, -6.3], "r²SCAN+rVV10": [3.18, 3.18, -12.0, -6.3, -2.3], "optB88-vdW": [3.66, 3.66, -17.1, -10.5, -5.9], "RPBE": [1.14, 1.14, 9.7, 11.6, 13.0], "log10_prefactor": 21.7}], "SiHCl3*": [{"step": "SiHCl3* → SiCl3* + H*", "values": "as above"}, {"step": "SiHCl3* → SiHCl2* + Cl*", "rev-vdW-DF2": [11.7, 11.9, 12.0], "r²SCAN+rVV10": [-0.89, 0.0, 13.0, 13.0, 12.9], "optB88-vdW": [-0.51, 0.22, 10.7, 11.0, 11.3], "RPBE": [-0.68, 0.11, 11.8, 12.0, 12.1], "bonds_at_the_saddle": "Si–Cl 2.95 Å", "log10_prefactor": 12.9}, {"step": "SiHCl3* → SiHCl3(g)", "rev-vdW-DF2": [4.6, 6.6, 8.0], "r²SCAN+rVV10": [1.27, 1.27, 3.8, 6.0, 7.5], "optB88-vdW": [1.19, 1.19, 4.6, 6.6, 8.0], "RPBE": [-0.01, 0.0, 13.0, 13.1, 13.1], "log10_prefactor": 17.1}], "H2*": [{"step": "H2* → 2 H*", "rev-vdW-DF2": [0.21, 0.43, 9.6, 10.2, 10.7], "r²SCAN+rVV10": [0.26, 0.42, 9.6, 10.3, 10.7], "optB88-vdW": [0.2, 9.2, 9.9, 10.4], "RPBE": [0.21, 0.47, 9.1, 9.8, 10.4], "bonds_at_the_saddle": "H–H 1.97 Å", "log10_prefactor": 14.0}, {"step": "H2* → H2(g)", "values": "as above"}, {"step": "H2* + Cl* → HCl* + H*", "note": "Its lowest proposed path had no saddle. Any further barrier is the height of a pose on that path over the lowest one.", "rev-vdW-DF2": [1.14, 1.14, 1.8, 3.9, 5.5], "r²SCAN+rVV10": [1.26, 1.26, 0.6, 2.9, 4.6], "optB88-vdW": [1.14, 1.14, 1.8, 4.0, 5.5], "RPBE": [1.1, 1.13, 2.2, 4.3, 5.8], "log10_prefactor": 14.0}], "tmeda*": [{"step": "tmeda* → CH3N(CH2)CH2CH2N(CH3)CH3* + H*", "rev-vdW-DF2": [0.27, 0.78, 5.9, 7.1, 8.0], "r²SCAN+rVV10": [0.24, 0.77, 6.0, 7.2, 8.0], "optB88-vdW": [0.31, 0.88, 4.7, 6.2, 7.2], "RPBE": [0.29, 0.87, 4.9, 6.3, 7.3], "bonds_at_the_saddle": "C–H 1.52 Å", "log10_prefactor": 13.9}, {"step": "tmeda* → tmeda(g)", "values": "as above"}]}, "the_precursor_alone": {"about": "One dose and purge of the precursor on the clean face at 400 °C, in rev-vdW-DF2's simulation.", "gases_given_off_less_taken_up_per_nm2": {"Co(tmeda)Cl2(g)": -18, "tmeda(g)": 17, "SiCl4(g)": 7.3, "H2(g)": 5.3, "HCN(g)": 1.7, "C2H4(g)": 0.33, "C2H2(g)": 0.28}, "left_on_each_nm2": {"CoCl2*": 2.9, "CN*": 0.069}, "one_of_its_routes": "Co(tmeda)Cl2(g) → CoCl2* + tmeda(g)", "steps": [{"step": "Co(tmeda)Cl2(g) → Co(tmeda)Cl2*", "values": "as above"}, {"step": "Co(tmeda)Cl2* → CoCl2* + tmeda*", "values": "as above"}, {"step": "tmeda* → tmeda(g)", "values": "as above"}]}, "by_thermodynamics": {"about": "Each reactant's most favourable overall reaction by itself or with the film, whatever its rate, among the calculated solids and this network's gases, by rev-vdW-DF2's free energy at 300 °C.", "Co(tmeda)Cl2": {"reaction": "5 CoSi(s) + Co(tmeda)Cl2(g) → 3 Co2Si(s) + 1/2 Si3N4(s) + 2 C(s) + 1/2 SiCl4(g) + 4 CH4(g)", "electronic energy, and free energy at 200, 300 and 400 °C with each gas at 1 bar, in eV": {"rev-vdW-DF2": [-5.23, -7.78, -8.22, -8.65], "r²SCAN+rVV10": [-5.0, -7.55, -7.98, -8.42], "optB88-vdW": [-5.68, -8.23, -8.67, -9.1], "RPBE": [-5.0, -7.55, -7.98, -8.42]}, "agreement": "The functionals agree on the sign at 300 °C, where they differ by up to 0.69 eV, or 8% of its mean size."}, "SiHCl3": {"reaction": "1/4 CoSi(s) + SiHCl3(g) → 1/4 CoSi2(s) + 3/4 SiCl4(g) + 1/2 H2(g)", "electronic energy, and free energy at 200, 300 and 400 °C with each gas at 1 bar, in eV": {"rev-vdW-DF2": [-0.05, -0.13, -0.14], "r²SCAN+rVV10": [-0.06, -0.13, -0.14, -0.16], "optB88-vdW": [-0.03, -0.1, -0.11], "RPBE": [0.04, -0.03, -0.04, -0.05]}}, "H2": "none"}, "decomposition_in_the_gas": {"method": "Single points in Gaussian bases in our DFT code, on PBE0-D3(BJ) structures, for the single steps that a search with the learned potential OrbMol-v2 found likeliest. Saddles have transition-state theory's rates, and bonds that break without one a ceiling, from rejoining at every collision. The rates are for 10 Pa of the vapour in 100 Pa of N2, and are forward ones alone, so less is lost where the products rejoin. Surfaces, chains and routes of several steps aren't counted, and can be far faster. Against 5 measured rates of silanes' and aluminium alkyls' eliminations at high pressure, the rates were off by a mean factor of 18.1 in ωB97M-V, 19.8 in PBE0-D3(BJ) and 86.0 in r²SCAN-D4. As free-energy barriers, in ωB97M-V, 8 differences between them of over 0.2 eV (0.68 on average) were 29% off, and 100% had the right sign. So ωB97M-V missed our pass mark (tenfold, with differences under 50% off and 85% right in sign). No transition metal's rate was checked, nor the slowing at low pressure. These rates aren't in the simulation.", "Co(tmeda)Cl2": {"fastest_at_400_°C": "Co(tmeda)Cl2 → CoCl2 + tmeda", "doubts": ["Some of these results are doubtful; see the notes after them."], "log10 of a ceiling on the calculated channels' forward rate per second at 200, 300 and 400 °C": {"ωB97M-V": [-4.8, -0.8, 2.1], "PBE0-D3(BJ)": [-4.5, -0.5, 2.3], "r²SCAN-D4": [-4.4, -0.4, 2.4], "ωB97M(2)": [-6.2, -1.9, 1.1], "CCSD(T)": [-8.2, -3.5, -0.3]}, "notes_on_the_results": {"doubts": ["ωB97M-V's energy of Co(tmeda)Cl2 → CoCl2 + tmeda is 30 kJ/mol below CCSD(T)'s 259 (both electronic), so the main value is unsure."]}}, "SiHCl3": {"fastest_at_400_°C": "SiHCl3 → SiCl2 + HCl", "log10 of the calculated channels' forward rate per second at 200, 300 and 400 °C": {"ωB97M-V": [-18.0, -12.5, -8.6], "PBE0-D3(BJ)": [-16.2, -11.0, -7.4], "r²SCAN-D4": [-15.6, -10.5, -7.0], "ωB97M(2)": [-18.8, -13.1, -9.2], "CCSD(T)": [-18.4, -12.8, -8.9]}}, "H2": {"fastest_at_400_°C": "H2 → 2 H", "log10 of a ceiling on the calculated channels' forward rate per second at 200, 300 and 400 °C": {"ωB97M-V": [-39.8, -31.6, -25.8], "PBE0-D3(BJ)": [-38.0, -30.1, -24.5], "r²SCAN-D4": [-39.4, -31.3, -25.6], "ωB97M(2)": [-39.8, -31.6, -25.8], "CCSD(T)": [-40.2, -31.9, -26.1]}}}}, "simulated_growth": {"about": "Simulated every 25 °C. Growth is the metal's atoms a nm² in the last cycle, and counts from 0.15. It's unlimited, as in chemical vapour deposition, if it's over 30 or if a dose of the precursor by itself still deposits over a quarter as much after 200 to 1,900 s of it, on the shared steps, which lack any traps or routes that this cycle's add. That deposit may then still be changing, by tenfold or more. What one reactant deposits otherwise is named at about that share, and etching is a net loss of the metal. Such rates assume an endless supply of gas. Self-limited growth needn't be saturated, since the cycle may clear the residues that stop a reactant by itself. A window is where growth is self-limited, the metal's share of the deposit is within 9 at.% of the film's, the precursor doesn't go on depositing with its residues, and no foreign solid is named. One is named only if it's favoured at the end of every dose (in unlimited growth, of the precursor's), among the elements and the incomplete set of compounds, nearly all binary, that were calculated. The face also has to hold over one atom a nm² of each of its foreign elements, even if only in whole ligands, so a solid may be favoured within a window too. Of several, the one that gains most for each of its atoms is named, though another may be more stable. All four functionals put every checked deposition from a halide, a carbonyl or RuO4 too far uphill, by about half of its enthalpy's mean size, so a lack of growth, or etching, may be false even where they agree.", "doubt": "Any metal from the precursor by itself grows at this compound face's rates, though it would soon cover the face, so such growth may be false. As the precursor lands, a ligand already lets go of much of its hold on the metal, so its binding includes that, and its first barriers aren't those of the whole molecule. Whether a search finds such a form is partly chance, and can make similar precursors' binding differ by over 2 eV. The precursor's carbon has no sink in the model's main runs, so any that stays shuts the face, and limits the growth by assumption. A lack of deposition by the precursor alone, or a window's upper end, is therefore no sign that it's stable. In the other limit, if its carbon can also become graphite with no barrier, which may be too easy, the precursor alone first goes on depositing at 525 °C in rev-vdW-DF2. Only bare C atoms and chains become graphite, so any other fragments can jam the face, and delay that by over 100 K. Growth counts as self-limited at 475 to 650 °C in r²SCAN+rVV10, though it's unlimited at a lower temperature. Only thresholds tell the two apart, so it may still rise in step with the dose. Up to 400 °C the film is etched as CoCl2 in only some functionals (275 to 400 °C in RPBE), so that may be their error. At 275 °C that gas's vapour pressure is about 1e-2 Pa in rev-vdW-DF2, 1e-6 Pa in r²SCAN+rVV10, 1e-3 Pa in optB88-vdW and 1e8 Pa in RPBE. In rev-vdW-DF2 at 250 to 400 °C a dose converts or removes nearly all of the main solid in the one layer within reach, so with a deeper reach it might go on.", "rev-vdW-DF2": {"outcomes": {"50 to 125 °C": "no growth of CoSi", "150 to 225 °C": "self-limited growth", "250 to 625 °C": "self-limited growth; a dose converts or removes nearly all of the main solid within reach, so the amounts may depend on that assumed depth", "650 °C": "self-limited growth; a dose converts or removes nearly all of the main solid within reach, so the amounts may depend on that assumed depth; the precursor by itself deposits more if its residues can form Co3C (which is unstable to its elements at 300 °C, and so stands for an impure film)"}, "°C": [100, 150, 200, 250, 300, 350, 400], "Co in a cycle": [0, 0.45, 3.6, 6.5, 8.6, 12, 19], "Si in a cycle": [0, 0.45, 3.6, 6.5, 8.6, 12, 19], "Co from the precursor alone, with no sink for its carbon": [0, 0.019, 0.018, 0.01, 0, 0, 0], "Co from the precursor alone, if its residues can form solids, and its carbon graphite, with no barrier": [0, 0.018, 0.019, 0.012, 0, 0, 0], "C left in broken ligands by its first dose": [0.14, 1.1, 2.1, 2.3, 2.2, 2.4, 2.5], "at_125_°C_where_the_cycles_give_no_growth": {"left_on_each_nm2": {"SiCl3*": 3.3, "CH3NCHC*": 0.058}, "most_limiting_step": "CoCl* → Co* + Cl*, in the dose and purge of H2. Its barrier on the bare face is 0.80 eV. Made ten times faster both ways, it raises the growth a few cycles later from 0.0073 to 0.084, the most of 14 tried that pile up no residue. Over the last 20 of 200 more cycles the mean growth is 0.083 with that haste, and 0.0073 without. It makes a bare adatom, which real growth may not need."}}, "r²SCAN+rVV10": {"outcomes": {"50 to 175 °C": "no growth of CoSi", "200 °C": "self-limited growth, off the film's composition", "350 °C": "self-limited growth, off the film's composition", "375 to 425 °C": "self-limited growth, off the film's composition; a dose converts or removes nearly all of the main solid within reach, so the amounts may depend on that assumed depth", "450 °C": "unlimited growth, off the film's composition, with solid C favoured; a dose converts or removes nearly all of the main solid within reach, so the amounts may depend on that assumed depth", "475 to 650 °C": "self-limited growth; a dose converts or removes nearly all of the main solid within reach, so the amounts may depend on that assumed depth"}, "°C": [100, 150, 200, 250, 300, 350, 400], "Co in a cycle": [0, 0], "Si in a cycle": [0, 0], "Co from the precursor alone, with no sink for its carbon": [0, 0, 0.0057, 0.02, 0.025, 0, 0.0061], "Co from the precursor alone, if its residues can form solids, and its carbon graphite, with no barrier": [0, 0, 0.0057, 0.02, 0.025, 0, 0.0076], "still_changing_in_the_last_cycle": "175 °C", "C left in broken ligands by its first dose": [0.54, 1.1, 1.3, 1.8, 2.5, 3.3], "at_175_°C_where_the_cycles_give_no_growth": {"most_limiting_step": "HCl* → HCl(g), in the dose and purge of H2. Its barrier on the bare face is 0.57 eV. Made ten times faster both ways, it raises the growth a few cycles later from 0.019 to 0.038, the most of 13 tried that pile up no residue. Over the last 20 of 200 more cycles the mean growth is 0.068 with that haste, and 0.019 without."}}, "optB88-vdW": {"outcomes": {"50 to 125 °C": "no growth of CoSi", "150 to 175 °C": "self-limited growth", "200 °C": "self-limited growth, off the film's composition", "250 to 300 °C": "self-limited growth, off the film's composition", "325 to 400 °C": "self-limited growth, off the film's composition; a dose converts or removes nearly all of the main solid within reach, so the amounts may depend on that assumed depth", "425 to 525 °C": "etching; a dose converts or removes nearly all of the main solid within reach, so the amounts may depend on that assumed depth", "550 to 650 °C": "etching; a dose converts or removes nearly all of the main solid within reach, so the amounts may depend on that assumed depth; the precursor by itself deposits more if its residues can form Co3C (which is unstable to its elements at 300 °C, and so stands for an impure film)"}, "°C": [100, 150, 200, 250, 300, 350, 400], "Co in a cycle": [0, 0.2, 5.7, 9.8, 11, 8.8], "Si in a cycle": [0, 0.2, 2.4, 5.4, 5.7, 3.8], "Co from the precursor alone, with no sink for its carbon": [0, 0, 0.011, 0.011, 0, 0, 0], "Co from the precursor alone, if its residues can form solids, and its carbon graphite, with no barrier": [0, 0, 0.01, 0.0098, 0, 0, 0], "C left in broken ligands by its first dose": [0.0058, 1.7, 1.9, 1.8, 1.6], "at_125_°C_where_the_cycles_give_no_growth": {"left_on_each_nm2": {"SiCl3*": 3.3}, "most_limiting_step": "CoCl* → Co* + Cl*, in the dose and purge of Co(tmeda)Cl2. Its barrier on the bare face is 0.79 eV. Made ten times faster both ways, it raises the growth a few cycles later from 0.015 to 0.063, the most of 13 tried that pile up no residue. Over the last 20 of 200 more cycles the mean growth is 0.063 with that haste, and 0.014 without. It makes a bare adatom, which real growth may not need."}}, "RPBE": {"outcomes": {"50 to 75 °C": "no growth of CoSi", "125 to 250 °C": "self-limited growth, off the film's composition", "275 °C": "etching", "300 to 650 °C": "etching; a dose converts or removes nearly all of the main solid within reach, so the amounts may depend on that assumed depth"}, "°C": [100, 150, 200, 250, 300, 350, 400], "Co in a cycle": [0.24, 1.8, 2.6, 0.48, -5.6, -7.5, -7.5], "Si in a cycle": [0.34, 1.1, 0.2, -5.6, -7.5, -7.5], "Co from the precursor alone, with no sink for its carbon": [0, 0, 0, 0, 0.01, 0, 0], "Co from the precursor alone, if its residues can form solids, and its carbon graphite, with no barrier": [0, 0, 0, 0, 0.01, 0, 0], "C left in broken ligands by its first dose": [0, 0, 0, 0, 0, 0, 0], "at_75_°C_where_the_cycles_give_no_growth": {"left_on_each_nm2": {"CoCl2*": 3.2, "Cl*": 0.74, "SiCl3*": 0.06}, "most_limiting_step": "Cl* + H* → HCl*, in the dose and purge of H2. Its barrier on the bare face is 1.00 eV. Made ten times faster both ways, it raises the growth a few cycles later from 0.033 to 0.13, the most of 11 tried that pile up no residue. Over the last 20 of 200 more cycles the mean growth is 0.13 with that haste, and 0.033 without."}}, "rev-vdW-DF2, if every adsorbate crowds every other": {"50 to 125 °C": "no growth of CoSi", "150 to 225 °C": "self-limited growth, off the film's composition", "275 to 450 °C": "self-limited growth, off the film's composition", "475 to 500 °C": "self-limited growth, off the film's composition; a dose converts or removes nearly all of the main solid within reach, so the amounts may depend on that assumed depth", "525 °C": "self-limited growth, off the film's composition; a dose converts or removes nearly all of the main solid within reach, so the amounts may depend on that assumed depth; the precursor by itself deposits more if its residues can form Co3C (which is unstable to its elements at 300 °C, and so stands for an impure film)", "550 to 650 °C": "etching; a dose converts or removes nearly all of the main solid within reach, so the amounts may depend on that assumed depth; the precursor by itself deposits more if its residues can form Co3C (which is unstable to its elements at 300 °C, and so stands for an impure film)"}, "rev-vdW-DF2, if a metal atom can join or leave the film with one halogen, as at a kink": {"50 °C": "no growth of CoSi", "150 to 175 °C": "self-limited growth, off the film's composition", "200 to 625 °C": "self-limited growth; a dose converts or removes nearly all of the main solid within reach, so the amounts may depend on that assumed depth", "650 °C": "self-limited growth; a dose converts or removes nearly all of the main solid within reach, so the amounts may depend on that assumed depth; the precursor by itself deposits more if its residues can form Co3C (which is unstable to its elements at 300 °C, and so stands for an impure film)"}}, "one_simulated_cycle": {"about": "Cycle 8 of rev-vdW-DF2's simulation at 275 °C, on each nm². Only the largest amounts are given.", "doses": [{"dose": "Co(tmeda)Cl2", "gases_given_off_less_taken_up": {"Co(tmeda)Cl2(g)": -7.8, "tmeda(g)": 7.0, "H2(g)": 4.0, "C2H4(g)": 0.4, "C2H2(g)": 0.15, "SiCl4(g)": 0.029}, "left_after_its_purge": {"CoCl2*": 3.1, "SiCl3*": 3.0, "C2*": 0.72, "CCHNC*": 0.094}, "change_in_solids": {"CoSi(s)": -7.5, "Co2Si(s)": 4.9, "Co(s)": 2.2}}, {"dose": "SiHCl3", "gases_given_off_less_taken_up": {"SiHCl3(g)": -120, "SiCl4(g)": 58, "SiCl2(g)": 58, "H2(g)": 50, "HCl(g)": 23, "C2H2(g)": 0.82, "HCN(g)": 0.24}, "left_after_its_purge": {"SiCl3*": 3.3, "CoCl2*": 2.5, "Cl*": 1.8}, "change_in_solids": {"CoSi(s)": 12, "Co2Si(s)": -4.8, "Co(s)": -2.2}}, {"dose": "H2", "gases_given_off_less_taken_up": {"HCl(g)": 16, "H2(g)": -8.1, "SiHCl3(g)": 0.14}, "left_after_its_purge": {"Si*": 0.5}, "change_in_solids": {"CoSi(s)": 2.8, "Co2Si(s)": -0.15}}]}, "simulated_window_up_to_400_°C": {"rev-vdW-DF2": "150 to 400 °C", "optB88-vdW": "150 to 175 and 225 °C", "RPBE": "100 °C", "rev-vdW-DF2, if every adsorbate crowds every other": "250 °C", "rev-vdW-DF2, if a metal atom can join or leave the film with one halogen, as at a kink": "75 to 125 and 200 to 400 °C", "what the precursor's own deposition leaves of each window if its carbon can also become graphite with no barrier": {"rev-vdW-DF2": "150 to 400 °C", "optB88-vdW": "150 to 175 and 225 °C", "RPBE": "100 °C"}, "caveat": "Within rev-vdW-DF2's window, a long dose of the precursor by itself favours solid C. It might go on decomposing on that solid, which the model can't show, so a real window may end far lower.", "solids_within_a_cycle": "At 275 °C rev-vdW-DF2 favours solid C after Co(tmeda)Cl2, by 1.08 eV an atom. The model keeps such atoms on top, for another dose to remove, so a real film may be less pure, or that solid.", "self-limited growth, without the window's other conditions": {"rev-vdW-DF2": "150 to 400 °C", "optB88-vdW": "150 to 400 °C", "RPBE": "100 to 250 °C"}}}